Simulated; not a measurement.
{"formula": "Ba2La(CO3)3F", "space_group": "P2_1/m", "property": "Seebeck coefficient against doping and temperature", "of": {"carriers": "electrons"}, "method": {"name": "Boltzmann equation at a constant relaxation time, on HSE06's bands with spin–orbit coupling, as our own script fitted them to its levels and r²SCAN's", "program": "The DFT code and BoltzTraP2 26.3.1", "known_error": "In our only tests with gaps over 1 eV in r²SCAN, on three oxides and TiCoSb, whose gaps reach 2.2 eV, it fell short of all 14 measured coefficients, typically by a third."}, "notes": ["BoltzTraP2 interpolated the bands from 96 k-points that symmetry leaves distinct, and misses further points near the edges by about 2 meV.", "Each mass is that of one parabolic band with as many electrons and the same conductivity or Seebeck coefficient.", "While one sign of carrier conducts, the coefficient depends on how the relaxation time changes with energy, and not on its length. The second set of values has scattering in proportion to the density of states, which in doped crystals missed measurements by more, nearly always falling short, and sometimes had the wrong sign.", "The highest power factor is sought among the dopings of 10¹⁷ to 10²¹ per cm³ that give the coefficient the carriers' own sign, and leave the Fermi level within 0.5 eV of the gap.", "Doping only moves the Fermi level in the static crystal's bands, which is crude at 10²¹ per cm³. Phonon drag and polarons are left out, and whether the crystal can be so doped or so heated isn't calculated.", "The remaining notes are on the crystal's structure and ground state.", "The gap in r²SCAN is typically 20 to 30% too narrow, by our tests."], "caution": "Some of these results are doubtful; see the notes after them.", "structure": {"cell": {"a": 6.656, "b": 5.118, "c": 13.144, "beta": 102.64}, "sites": [["Ba", "2e", 0.2152, 0.25, 0.4251], ["Ba", "2e", 0.2742, 0.25, 0.0835], ["La", "2e", 0.2262, 0.25, 0.7384], ["C", "2e", 0.6681, 0.25, 0.372], ["C", "2e", 0.7459, 0.25, 0.0718], ["C", "2e", 0.7856, 0.25, 0.7734], ["O", "2e", 0.611, 0.25, 0.799], ["O", "2e", 0.8083, 0.25, 0.3171], ["O", "2e", 0.8664, 0.25, 0.0086], ["O", "4f", 0.1221, 0.5338, 0.2375], ["O", "4f", 0.3215, 0.5322, 0.8989], ["O", "4f", 0.4016, 0.5309, 0.6039], ["F", "2e", 0.9814, 0.25, 0.5711]], "relaxed_in": "r²SCAN", "starting_structure": "a calculated one from the Materials Project"}, "values": {"net_doping_per_cm3": [1e+18, 1e+19, 1e+20, 1e+21], "seebeck_coefficient_microvolt_per_K": {"300 K": [-612, -414, -218, -50], "600 K": [-686, -487, -290, -109], "900 K": [-738, -540, -342, -154]}, "seebeck_coefficient_with_scattering_by_density_of_states_microvolt_per_K": {"300 K": [-574, -377, -188, -2], "600 K": [-641, -442, -244, -47], "900 K": [-687, -488, -290, -93]}, "seebeck_coefficient_by_axis_microvolt_per_K": {"best conducting": {"300 K": [-614, -416, -220, -54], "600 K": [-690, -492, -295, -117], "900 K": [-745, -547, -350, -162]}, "second": {"300 K": [-615, -417, -220, -37], "600 K": [-674, -476, -277, -83], "900 K": [-717, -518, -320, -125]}, "third": {"300 K": [-531, -334, -147, -145], "600 K": [-718, -522, -336, -205], "900 K": [-805, -607, -412, -229]}}, "conductivity_over_relaxation_time_1e18_per_ohm_m_s": {"300 K": [0.011, 0.11, 1.1, 8.1], "600 K": [0.0083, 0.083, 0.8, 5.9], "900 K": [0.0054, 0.054, 0.53, 4.2]}, "conductivity_over_relaxation_time_by_axis_1e18_per_ohm_m_s": {"best conducting": {"300 K": [0.021, 0.21, 2.0, 15], "600 K": [0.016, 0.16, 1.5, 12], "900 K": [0.011, 0.1, 1.0, 8.4]}, "second": {"300 K": [0.012, 0.12, 1.2, 8.6], "600 K": [0.0086, 0.086, 0.83, 5.7], "900 K": [0.0052, 0.052, 0.5, 3.7]}, "third": {"300 K": [0.0011, 0.011, 0.083, 0.49], "600 K": [0.00066, 0.0066, 0.062, 0.58], "900 K": [0.00056, 0.0056, 0.055, 0.53]}}, "fermi_level_above_the_conduction_band_bottom_eV": {"300 K": [-0.12, -0.06, 0.0, 0.12], "600 K": [-0.31, -0.19, -0.06, 0.09], "900 K": [-0.52, -0.34, -0.16, 0.04]}, "conductivity_mass_in_electron_masses": {"300 K": [2.5, 2.5, 2.6, 3.5], "600 K": [3.4, 3.4, 3.5, 4.8], "900 K": [5.2, 5.2, 5.3, 6.7]}, "seebeck_mass_in_electron_masses": {"300 K": [2.5, 2.5, 2.4, 1.7], "600 K": [2.2, 2.2, 2.2, 2.0], "900 K": [2.2, 2.2, 2.2, 2.1]}, "highest_power_factor_over_relaxation_time_1e10_W_per_m_K2_s": {"300 K": 5.6, "600 K": 9.0, "900 K": 10}, "doping_at_that_power_factor_per_cm3": {"300 K": 2e+20, "600 K": 4e+20, "900 K": 7e+20}, "seebeck_coefficient_at_that_power_factor_microvolt_per_K": {"300 K": -168, "600 K": -182, "900 K": -187}, "gap_of_these_bands_eV": 6.62}, "ground_state": {"method": "r²SCAN", "program": "dft", "energy_above_hull_meV_per_atom": 0, "magnetic_order": "none"}, "notes_on_the_results": {"notes": ["The bands are r²SCAN's, corrected by a fit to HSE06's own levels at 59 k-points. Near the edges the fit misses a point that is left out of it by about 24 meV, on average.", "The bands have a gap of 6.62 eV, against a gap of 4.75 eV in r²SCAN with spin–orbit coupling. HSE06 places f bands only roughly, so these results would be unreliable if the narrow f bands of La lay near a band edge, which this calculation doesn't tell.", "Within 0.3 eV of their bottom, the conduction bands have minima at Γ (one valley), at a point near k = (0, 0.07, 0) (one valley, 0.23 eV higher), at Γ (one valley, 0.28 eV higher) and at the zone-boundary point k = (0, 0.5, 0.5) (one valley, 0.28 eV higher). Here k is in the reciprocal axes of the conventional cell. Near the conduction band's bottom the fit misses one of HSE06's own levels by 51 meV, so a valley there may be only the fit's, and the electrons' masses and coefficients may be well off. Valleys with a barrier of under 15 meV between them count as one.", "The values without an axis are for grains of all orientations side by side. In so low a symmetry the axes are the conductivity's principal ones, which are found anew at each doping and temperature. It can conduct under 5% as well along the third as it does at best, so the coefficient there is of little use."]}, "run_times": {"this_property": ["r²SCAN+SOC single point with band energies, 5 runs (32 atoms, 24 k-points): from 22 s (bands at 5 k-points) to 82 s (bands at 42 k-points) on 16 vCPUs (AMD EPYC), summing to 3.8 min.", "Gaussian-process model of a hybrid's correction to the bands, 5 runs: 1 to 4 s each on 4 vCPUs (Intel Xeon), summing to 11 s.", "HSE06+SOC single point with band energies, 5 runs (32 atoms, 8 k-points, light settings): from 1.7 min to 1.9 min (both of those: bands at 12 k-points) on 32 vCPUs (AMD EPYC), summing to 9.1 min.", "BoltzTraP2, band interpolation and Boltzmann transport (32 atoms, 22 bands, 96 irreducible k-points): 4 s on 4 vCPUs (Intel Xeon).", "BoltzTraP2, band interpolation and search for valleys (32 atoms, 22 bands, 96 irreducible k-points): 2 s on 4 vCPUs (Intel Xeon).", "Together these used 5.9 vCPU-hours."]}}